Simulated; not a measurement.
{"material": "amorphous Sb₃₀Si₁₀Se₆₀", "family": "selector and phase-change alloys", "design": {"base": "Se", "second": "Si", "second_percent": 10, "third": "Sb", "third_percent": 30, "fourth": null, "fourth_percent": 0}, "nominal_atomic_percent": {"Sb": 30.0, "Se": 60.0, "Si": 10.0}, "method": "One cell of this glass, which learned potentials quenched from the melt and DFT then relaxed. One cell's values scatter about the glass's. The melts were cooled under a load, which was chosen to bring six trial glasses near their measured densities. So fast a quench leaves more disorder than a real glass has, and the composition may really crystallise or unmix. VASP then calculated the cells in r²SCAN+rVV10 at one k-point, without spin. A cell counts as relaxed if no force is over 0.15 eV/Å. A learned potential proposes how the ions follow a strain or a field, and directions in which it slides are pinned. That can leave one cell's modulus a fifth too high. The moduli are Voigt's averages, an upper bound. Neighbours are counted within 0.4 Å of the sum of their covalent radii but not across four-membered rings, and their means are over the atoms. The mean bond length averages each kind of bond's median. The formation energy is from the elements' crystals and molecules, whose runs had their own cutoff and k-meshes, with no correction. The electrons' responses are plain r²SCAN's. The spectrum is of independent electrons on a finer mesh, with the empty bands raised by HSE06's shift. Tauc's line is fitted where α is 100,000 to 400,000 per cm. The index is at 1550 nm, from that spectrum alone. The index leaves out the defects' absorption, below the Tauc gap or under 0.25 eV in r²SCAN. A nearly gapless cell's index can be a fifth from the others'.", "check_against_measurements": {"summary": "Against measurements on chalcogenide films and glasses, this method's mean error, and its root-mean-square error in a change, were: density 3% low and 4% (32 cases, and 1 with no value); Young's modulus 14% low and 20% (32 cases); index 7% high and 11% (18 cases); dielectric constant κ 4% high and 24% (8 cases, and 2 with no value); Tauc gap 22% low and 29% (27 cases). Over amorphous materials of all sorts, they were 1% high and 2% for 50 bond lengths, and 1% high and 13% for 53 coordination numbers. Between like materials the Tauc gap did no better than predicting no change. There were too few cases to judge dielectric constant κ. No formation energy or thermal conductivity was compared.", "properties": {"density": {"bar": "met", "least_change_taken_as_resolved": "10%"}, "Young's modulus": {"bar": "missed, with an error in a change of 20%, against a bar of 13% and 44% for predicting no change", "least_change_taken_as_resolved": "22%"}, "refractive index": {"bar": "missed, with an error in a change of 11%, against a bar of 3.5% and 22% for predicting no change", "least_change_taken_as_resolved": "13%"}, "mean bond length": {"bar": "missed, with an error in a change of 2.7% among films, against a bar of 2% and 22% for predicting no change", "least_change_taken_as_resolved": "4%"}, "mean coordination number": {"bar": "missed, with an error in a change of 13% (15% among films), against a bar of 10% and 69% for predicting no change", "least_change_taken_as_resolved": "17%"}}, "failed": {"Tauc gap, between like materials": "an error in a change of 29%, against a bar of 9% and 24% for predicting no change"}}, "atoms_in_the_cell": {"Sb": 30, "Se": 60, "Si": 10}, "density_g_per_cm3": 4.627, "youngs_modulus_gpa": 15.83, "mean_coordination": 2.64, "mean_bond_length_angstrom": 2.553, "formation_energy_ev_per_atom": -0.236, "bulk_modulus_gpa": 12.725, "shear_modulus_gpa": 6.123, "failures": [], "structure_from_the_learned_potential": {"cubic_cell_side_angstrom": 14.589, "positions_angstrom": {"Sb": [[9.638, 13.05, 14.065], [3.701, 0.359, 14.27], [13.446, 11.666, 14.052], [6.853, 10.679, 13.027], [8.908, 6.095, 1.525], [12.35, 5.789, 14.18], [13.788, 5.0, 4.992], [11.536, 2.045, 13.666], [7.815, 9.461, 3.649], [10.346, 0.028, 9.659], [3.321, 1.817, 8.761], [4.094, 8.103, 11.788], [8.905, 5.65, 7.282], [3.352, 7.417, 0.639], [1.974, 8.637, 8.84], [13.566, 1.404, 3.312], [7.997, 2.498, 0.35], [14.192, 13.921, 10.48], [10.193, 7.079, 10.712], [12.066, 14.474, 5.939], [10.389, 10.496, 8.745], [10.089, 3.583, 10.377], [1.321, 5.121, 11.947], [11.108, 10.864, 3.043], [6.332, 2.399, 5.924], [7.879, 12.558, 5.407], [4.684, 8.338, 6.198], [4.449, 14.268, 7.051], [1.959, 3.005, 3.123], [14.327, 7.421, 12.745]], "Se": [[8.274, 5.289, 10.905], [1.827, 9.181, 2.913], [5.236, 13.635, 9.531], [0.898, 12.043, 1.017], [11.91, 14.224, 11.719], [13.741, 7.142, 10.164], [5.011, 6.757, 8.659], [3.53, 1.726, 12.041], [12.221, 2.281, 7.274], [0.156, 1.905, 10.205], [10.117, 1.117, 4.645], [5.615, 3.063, 9.048], [9.178, 1.797, 12.553], [1.262, 9.481, 6.448], [7.247, 8.195, 5.842], [7.135, 4.899, 0.06], [12.119, 4.154, 12.043], [11.745, 10.278, 11.037], [10.447, 12.028, 5.428], [8.685, 8.553, 9.287], [4.461, 2.537, 0.972], [0.674, 10.491, 10.151], [4.183, 10.09, 8.376], [9.307, 10.469, 13.925], [8.477, 13.483, 1.8], [7.02, 7.889, 1.768], [5.705, 10.969, 0.771], [7.25, 2.197, 3.399], [11.91, 13.299, 0.795], [5.854, 4.899, 5.761], [8.623, 2.987, 7.577], [1.099, 6.191, 1.022], [4.423, 10.793, 4.883], [12.47, 9.287, 7.627], [3.822, 1.742, 4.57], [4.917, 13.744, 2.608], [13.467, 11.09, 4.156], [10.247, 4.895, 5.083], [6.496, 8.101, 12.79], [8.24, 14.456, 7.274], [10.217, 8.539, 3.915], [10.369, 3.172, 1.185], [1.714, 5.893, 4.734], [0.673, 14.185, 12.938], [0.7, 3.296, 13.728], [6.149, 14.225, 13.583], [11.174, 5.564, 8.651], [2.767, 9.357, 13.644], [2.124, 13.046, 7.044], [12.106, 13.245, 8.325], [1.13, 0.805, 1.992], [3.716, 5.765, 13.02], [0.508, 2.3, 5.25], [12.963, 9.455, 0.93], [10.223, 7.229, 14.103], [8.685, 12.762, 10.548], [2.591, 3.974, 7.426], [13.33, 3.934, 2.653], [7.245, 11.12, 7.506], [13.18, 7.251, 3.573]], "Si": [[10.4, 2.843, 6.072], [7.264, 13.016, 8.769], [13.326, 9.342, 9.72], [2.964, 11.009, 6.569], [4.711, 4.756, 7.772], [5.218, 1.415, 2.802], [0.768, 7.147, 3.091], [6.385, 13.111, 0.982], [1.245, 1.673, 12.207], [14.56, 10.409, 2.283]]}}, "structure_relaxed_by_dft": {"cubic_cell_side_angstrom": 14.6, "positions_angstrom": {"Sb": [[9.949, 13.063, 14.232], [3.711, 0.215, 14.253], [13.583, 11.839, 14.199], [6.621, 10.599, 12.891], [8.877, 6.125, 1.474], [12.336, 5.646, 14.234], [13.812, 4.899, 5.0], [11.448, 1.997, 13.415], [7.821, 9.587, 3.437], [10.456, 14.545, 9.905], [3.221, 2.435, 9.151], [4.263, 9.204, 11.883], [8.765, 5.575, 7.231], [3.533, 6.838, 0.335], [2.14, 8.663, 9.13], [13.731, 1.207, 3.537], [7.83, 2.573, 0.309], [14.304, 13.495, 10.118], [10.184, 7.061, 10.549], [11.939, 14.257, 5.851], [10.359, 10.479, 8.731], [10.165, 3.528, 10.177], [1.239, 4.776, 11.96], [11.241, 10.847, 2.739], [6.276, 2.215, 6.07], [7.943, 12.696, 5.447], [4.453, 8.8, 6.127], [4.355, 0.268, 7.462], [1.979, 3.005, 3.102], [14.438, 7.179, 12.843]], "Se": [[8.305, 5.217, 10.731], [1.871, 9.057, 3.0], [5.494, 14.076, 9.717], [1.05, 12.025, 1.153], [12.169, 13.982, 11.732], [13.745, 7.069, 10.258], [4.984, 7.194, 8.465], [3.487, 1.577, 11.993], [12.162, 2.15, 7.118], [0.191, 1.546, 10.029], [9.95, 0.968, 4.603], [5.462, 3.738, 9.562], [9.21, 1.687, 12.113], [1.228, 9.457, 6.768], [7.002, 8.386, 5.618], [7.142, 5.026, 14.49], [12.137, 4.183, 11.959], [11.61, 10.196, 11.069], [10.395, 11.888, 5.393], [8.621, 8.532, 9.157], [4.339, 2.518, 0.815], [0.581, 10.415, 10.484], [4.072, 10.376, 8.484], [9.886, 10.59, 14.467], [8.526, 13.672, 1.775], [7.035, 7.937, 1.626], [5.75, 11.003, 0.736], [7.325, 2.526, 2.963], [12.193, 13.539, 1.01], [5.89, 4.804, 5.906], [8.549, 2.942, 7.673], [1.114, 5.995, 0.983], [3.953, 11.424, 5.141], [12.533, 9.301, 7.708], [3.978, 1.786, 4.462], [5.068, 13.855, 2.538], [13.506, 11.029, 4.252], [10.081, 4.731, 5.043], [6.422, 8.037, 12.684], [8.38, 14.473, 7.337], [10.191, 8.575, 3.664], [10.309, 3.041, 0.964], [1.703, 5.834, 4.666], [0.996, 13.686, 12.631], [0.509, 2.835, 13.648], [6.139, 14.189, 13.483], [11.16, 5.648, 8.494], [2.828, 9.162, 14.03], [1.708, 13.289, 7.61], [12.11, 13.137, 8.283], [1.194, 0.687, 2.106], [3.606, 5.397, 12.777], [0.678, 2.3, 5.353], [13.091, 9.516, 1.043], [10.354, 7.251, 14.138], [8.74, 12.647, 10.596], [2.551, 4.367, 7.523], [13.364, 3.694, 2.73], [7.137, 11.244, 7.51], [13.158, 7.069, 3.443]], "Si": [[10.261, 2.696, 6.046], [7.328, 13.097, 8.828], [13.286, 9.286, 9.843], [2.577, 11.352, 6.921], [4.716, 5.056, 7.867], [5.33, 1.547, 2.636], [0.76, 7.07, 3.001], [6.502, 13.145, 0.899], [1.201, 1.29, 12.081], [0.101, 10.404, 2.444]]}}, "run_times": ["melt and quench on a learned NEP in LAMMPS, and an anneal on PET-MAD-S 1.6, 6 runs (100 atoms): 1,024 to 1,737 s each on 4 vCPUs (AMD EPYC).", "r²SCAN+rVV10 relaxation in VASP, 6 runs (100 atoms): 1,079 to 2,286 s each on 16 vCPUs (AMD EPYC, Intel Xeon).", "r²SCAN response to a field in VASP, 4 runs (100 atoms): 1,069 to 3,049 s each on 16 vCPUs (AMD EPYC, Intel Xeon).", "r²SCAN+rVV10 force constants in VASP, with no result: 327 s on 16 vCPUs (AMD EPYC).", "r²SCAN+rVV10 elastic constants in VASP, 6 runs (100 atoms): 741 to 1,236 s each on 16 vCPUs (AMD EPYC, Intel Xeon).", "HSE06 levels in VASP, 4 runs (100 atoms): 178 to 318 s each on 16 vCPUs (AMD EPYC, Intel Xeon).", "r²SCAN optical spectrum in VASP, 4 runs (100 atoms): 430 to 716 s each on 16 vCPUs (AMD EPYC).", "r²SCAN+rVV10 force constants in VASP, 3 runs (100 atoms): 452 to 773 s each on 16 vCPUs (AMD EPYC, Intel Xeon)."]}